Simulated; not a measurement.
{"formula": "EuBi3O4Cl3", "space_group": "I4mm", "property": "band gap", "method": {"name": "HSE06, without phonons or spin–orbit coupling", "program": "dft", "known_error": "In our tests HSE06 left no gap in two magnets that are measured to have one of about 1 eV or more."}, "notes": ["The calculation keeps the crystal's symmetry, so it could miss a gap that needs orbitals or charges to order, or atoms to pair.", "The remaining notes are on the crystal's structure and ground state.", "r²SCAN puts Eu's filled 4f levels too high, which narrows the gap of a compound of divalent Eu or closes it, and its volume can be 5% too small.", "Without a U, r²SCAN+rVV10 can turn an insulating oxide or halide with moments into a metal."], "caution": "The crystal's structure or ground state is in some doubt; see the notes after the results.", "structure": {"cell": {"a": 3.949, "c": 26.212}, "sites": [["Eu", "2a", 0, 0, 0], ["Bi", "2a", 0, 0, 0.2649], ["Bi", "2a", 0, 0, 0.4079], ["Bi", "2a", 0, 0, 0.6725], ["O", "4b", 0, 0.5, 0.2204], ["O", "4b", 0, 0.5, 0.4462], ["Cl", "2a", 0, 0, 0.1237], ["Cl", "2a", 0, 0, 0.5455], ["Cl", "2a", 0, 0, 0.824]], "relaxed_in": "r²SCAN+rVV10", "starting_structure": "a calculated one, made by putting other elements into a structure from the Materials Project or the Crystallography Open Database and relaxing it with the learned potential PET-OMat"}, "values": {"band_gap_eV": 0.0}, "ground_state": {"method": "r²SCAN+rVV10", "program": "dft", "energy_above_hull_meV_per_atom": 11, "band_gap_eV": 0.0, "band_gap_with_spin_orbit_eV": 0.0, "magnetic_order": "ferromagnetic", "kind_of_order_is_decided_in_this_method": false}, "notes_on_the_results": {"notes": ["Neither spin has a gap at the Fermi level in HSE06.", "The remaining notes are on the crystal's structure and ground state.", "The magnetic order is undecided, since the lowest states are too close to rank with confidence.", "r²SCAN+rVV10 can choose the wrong magnetic order in a metal."]}, "run_times": {"this_property": ["HSE06 single point with band energies, 2 runs (11 atoms, 81 k-points, bands at 6 k-points, spin-polarised): 4.9 to 12 min each on 16 vCPUs (Intel Xeon).", "PBEsol+U single point (11 atoms, 25 k-points, spin-polarised): 25 s on 4 vCPUs (Intel Xeon).", "PBEsol+U search for the lowest filling of the orbitals (11 atoms, 25 k-points, spin-polarised, light settings): 71 s on 4 vCPUs (Intel Xeon).", "PBEsol+U single point (11 atoms, 25 k-points, spin-polarised): 16 s on 4 vCPUs (Intel Xeon).", "Together these used 4.5 vCPU-hours."]}}